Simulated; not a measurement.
{"formula": "Bi2In4S9", "space_group": "P-3c1", "property": "point defect", "of": {"defect": "interstitial S"}, "method": {"name": "HSE06 supercell at one k-point, with the atoms held where r²SCAN left them after a search in PBEsol, and corrected for its size", "program": "VASP 6.6.1, with our DFT code for the band gap and the permittivities, and pydefect 0.10.1 for the correction"}, "notes": ["Charges from +4 to −2 were calculated, in a supercell of 90 atoms whose images lie 11.7 Å apart. There, at one mean-value k-point, away from Γ, VASP relaxed 23 defect structures with PBEsol, and then, with r²SCAN, the best at each charge that the defect held. A relaxation stops, often at its first step in the second functional, once it is predicted to gain under 4 meV more in the first or 8 meV in the second, and that gain is counted. One that runs out of steps may have up to 50 meV left. The size correction (after Kumagai and Oba) uses a static permittivity of 25 to 29 by axis.", "Only its likeliest places were calculated, so a lower one may have been missed. Only the nearest neighbours are listed, so longer bonds may be left out.", "The remaining notes are on the crystal's structure and ground state.", "Without spin–orbit coupling, the gap in r²SCAN of a compound of Pb, Bi or Po can be far wider than the real one, as it is in PbTe and Bi₂Te₃.", "With spin–orbit coupling a gap in r²SCAN is usually too narrow, so it needn't be nearer the real one than the gap without."], "caution": "The crystal's structure or ground state is in some doubt; see the notes after the results.", "values": {"host_band_gap_eV": 1.95, "stable_charges": [4, 2, 0, -2], "further_charges_may_be_stable": true, "transition_levels": [{"charges": "+4/+2", "above_valence_band_eV": 0.24, "below_conduction_band_eV": 1.71}, {"charges": "+2/0", "above_valence_band_eV": 0.75, "below_conduction_band_eV": 1.2}, {"charges": "0/-2", "above_valence_band_eV": 1.78, "below_conduction_band_eV": 0.17}]}, "structure": {"cell": {"a": 6.765, "c": 18.208}, "sites": [["Bi", "4c", 0, 0, 0.146], ["In", "4d", "1/3", "2/3", 0.0199], ["In", "4d", "1/3", "2/3", 0.3154], ["S", "6f", 0.32, 0, 0.25], ["S", "12g", 0.0343, 0.3829, 0.919]], "relaxed_in": "r²SCAN", "starting_structure": "a calculated one from the Alexandria database"}, "ground_state": {"method": "r²SCAN", "program": "our DFT code", "energy_above_hull_meV_per_atom": 54, "magnetic_order": "none"}, "notes_on_the_results": {"notes": ["VASP then ran HSE06 on eight of the defect's structures and on the perfect cell, with the atoms held. Those are the states that were stable in r²SCAN or might become so, and the hybrid hasn't tested any other charge. The valence-band top is the perfect cell's highest level, moved by r²SCAN's step from its k-point to the true top, and the gap of 2.0 eV is HSE06's by our DFT code. These values leave out spin–orbit coupling, which narrows the ground state's gap by 0.22 eV.", "As the Fermi level rises through the gap, the defect's charge goes from +4 to +2, then 0, then −2. (+4/+2) lies 0.24 eV above the valence-band top and 1.71 eV below the conduction-band bottom. It takes more than one electron at once (negative U), and there the charge +3 lies 0.46 eV higher. (+2/0) lies 0.75 eV above the valence-band top and 1.20 eV below the conduction-band bottom. It takes more than one electron at once (negative U), and there the charge +1 lies 0.36 eV higher. (0/−2) lies 1.78 eV above the valence-band top and 0.17 eV below the conduction-band bottom. It takes more than one electron at once (negative U), and there the charge −1 lies 0.74 eV higher.", "Counting from the valence-band top, the study from r²SCAN's energies, in the same gap, has (+4/+2) at 0.18 eV; (+2/0) at 0.65 eV; (0/−2) at 1.67 eV.", "At a charge of −2, it has 2 Bi at 2.69 Å, 2 In at 2.73 Å and 3 S at 3.03 to 3.21 Å, and one S atom has moved 1.4 Å away from it. At a charge of 0, it has 1 S at 2.06 Å and 1 In at 2.44 Å, and one S atom has moved 0.9 Å away from it. At a charge of +2, it has 2 S at 2.07 Å. At a charge of +4, it has 3 S at 2.07 to 2.12 Å.", "That near the valence-band top, and at so high a charge, (+4/+2) may not lie in the gap at all, given the error of the correction for the cell's size. That near the conduction-band bottom, and at so high a charge, (0/−2) may not lie in the gap at all, given the error of the correction for the cell's size. The search stops at a charge of +4, though the defect has more electrons to lose. So a level may be missing where the Fermi level is low.", "The remaining notes are on the crystal's structure and ground state.", "Another structure of this formula, a measured one (COD 2107395) in space group P2_1/m, lies 48 meV per atom below the crystal.", "The ground state's band edges weren't searched for again with spin–orbit coupling, so its gap with that may be too wide."], "on_the_method": {"known_error": "This sort of defect wasn't checked systematically, but donors' levels deeper than 0.1 eV were 0.3 eV from measured ones on average, and anion vacancies' 0.5 eV."}}, "run_times": {"this_property": ["Our DFT code, r²SCAN single point (30 atoms, 36 k-points): 20 s on 4 vCPUs (AMD EPYC).", "Our DFT code, HSE06 single point with band energies (30 atoms, 36 k-points, bands at 2 k-points): 3.6 min on 32 vCPUs (AMD EPYC).", "Our DFT code, r²SCAN single point with band energies (30 atoms, 36 k-points, bands at 4 k-points): 18 s on 16 vCPUs (AMD EPYC).", "Our DFT code, r²SCAN DFPT Γ-point phonons, permittivity and Born charges with their ground state (30 atoms, 36 k-points, further k-points of its own for the field's response): 2.3 min on 16 vCPUs (AMD EPYC).", "pydefect, finite-size charge corrections, 41 runs: 2 to 7 s each on 4 vCPUs (AMD EPYC), summing to 1.9 min.", "Its runs, timed or not, include those on the perfect crystal, and the semilocal search for the defect's structures."]}}